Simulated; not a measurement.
{"material": "amorphous Si₄₀Al₂₅Ge₂₂B₁₃ oxide", "family": "silicate glasses and oxynitrides", "design": {"base": "Si", "second": "Al", "second_percent": 25, "third": "Ge", "third_percent": 22, "fourth": "B", "fourth_percent": 13, "nitrogen": 0}, "nominal_atomic_percent": {"Al": 8.9, "B": 4.63, "Ge": 7.83, "O": 64.41, "Si": 14.23}, "method": "One cell of this glass, which learned potentials quenched from the melt and DFT then relaxed. One cell's values scatter about the glass's. Springs kept the hot anions from pairing. So fast a quench leaves more disorder than a real glass has, and the composition may really crystallise or unmix. VASP then calculated the cells in r²SCAN+rVV10 at one k-point, without spin. A cell counts as relaxed if no force is over 0.15 eV/Å. A learned potential proposes how the ions follow a strain or a field, and directions in which it slides are pinned. That can leave one cell's modulus a fifth too high. The moduli are Voigt's averages, an upper bound. Neighbours are counted within 1.32 times the cation's usual distance to its three nearest anions, and their means are over the cations. The mean bond length averages each kind of bond's median. The formation energy is from the elements' crystals and molecules, whose runs had their own cutoff and k-meshes, with no correction. The electrons' responses are plain r²SCAN's. The spectrum is of independent electrons on a finer mesh, with the empty bands raised by HSE06's shift. Tauc's line is fitted where α is 30,000 to 200,000 per cm, and no gap is given where it ends well below the cells' lowest transitions. The index is at 633 nm, from ε∞ in a finite field, with that spectrum's dispersion.", "check_against_measurements": {"summary": "Against measurements on dense films and bulk glasses of oxides and oxynitrides, this method's mean error, and its root-mean-square error in a change, were: density 1% low and 5% (45 cases); Young's modulus 18% low and 21% (29 cases); index 1% high and 3% (34 cases); dielectric constant κ 3% low and 37% (76 cases); Tauc gap 13% low and 23% (31 cases, and 1 with no value). Over amorphous materials of all sorts, they were 1% high and 2% for 50 bond lengths, and 1% high and 13% for 53 coordination numbers. No formation energy or thermal conductivity was compared.", "properties": {"density": {"bar": "met", "least_change_taken_as_resolved": "12%"}, "Young's modulus": {"bar": "missed, with an error in a change of 21% (23% among films), against a bar of 11% and 64% for predicting no change", "least_change_taken_as_resolved": "26%"}, "refractive index": {"bar": "missed, with an error in a change of 4.1% among films, against a bar of 3.5% and 19% for predicting no change", "least_change_taken_as_resolved": "7%"}, "dielectric constant κ": {"bar": "missed, with an error in a change of 37% (45% among films), against a bar of 15% and 90% for predicting no change", "least_change_taken_as_resolved": "57%"}, "Tauc gap": {"bar": "missed, with an error in a change of 23%, against a bar of 9% and 39% for predicting no change", "least_change_taken_as_resolved": "26%"}, "mean bond length": {"bar": "missed, with an error in a change of 2.7% among films, against a bar of 2% and 22% for predicting no change", "least_change_taken_as_resolved": "4%"}, "mean coordination number": {"bar": "missed, with an error in a change of 13% (15% among films), against a bar of 10% and 69% for predicting no change", "least_change_taken_as_resolved": "17%"}}}, "caution": "Some of these results are doubtful; see the notes after them.", "atoms_in_the_cell": {"Al": 9, "B": 5, "Ge": 8, "O": 67, "Si": 15}, "density_g_per_cm3": 2.529, "youngs_modulus_gpa": 56.273, "mean_coordination": 3.838, "mean_bond_length_angstrom": 1.652, "formation_energy_ev_per_atom": -2.65, "bulk_modulus_gpa": 34.577, "shear_modulus_gpa": 22.898, "failures": [], "structure_from_the_learned_potential": {"cubic_cell_side_angstrom": 11.582, "positions_angstrom": {"Al": [[3.862, 3.141, 4.037], [6.571, 0.748, 0.691], [3.747, 2.299, 10.941], [5.503, 4.315, 6.189], [6.795, 7.237, 6.812], [4.521, 4.864, 9.109], [6.544, 11.399, 3.446], [5.141, 6.679, 4.26], [9.983, 6.973, 11.253]], "B": [[7.25, 2.076, 5.254], [1.775, 10.511, 4.289], [2.342, 6.23, 3.191], [11.336, 5.187, 1.153], [6.794, 8.89, 4.59]], "Ge": [[0.418, 5.79, 6.369], [4.147, 10.514, 1.502], [9.225, 5.231, 7.269], [7.627, 0.458, 9.463], [7.962, 8.104, 9.29], [2.453, 3.684, 6.976], [7.295, 3.413, 8.732], [1.087, 10.623, 6.992]], "O": [[1.231, 11.186, 5.339], [5.664, 6.067, 5.912], [8.627, 6.805, 10.247], [0.136, 10.909, 0.776], [3.511, 6.397, 3.826], [1.996, 6.898, 2.025], [8.019, 4.227, 3.179], [8.037, 6.385, 7.665], [5.401, 3.968, 3.773], [8.822, 4.741, 5.644], [11.403, 10.068, 9.938], [1.411, 5.357, 3.717], [10.815, 5.846, 7.649], [9.188, 11.471, 9.044], [4.901, 6.501, 9.368], [2.171, 2.023, 7.384], [5.291, 8.496, 4.438], [5.828, 4.234, 8.032], [6.615, 8.312, 8.193], [7.788, 0.92, 11.101], [4.608, 1.14, 7.175], [2.484, 11.137, 7.923], [5.376, 2.05, 0.243], [6.2, 11.013, 9.308], [11.051, 10.88, 7.512], [0.909, 1.55, 1.969], [1.441, 8.777, 0.154], [6.327, 6.273, 3.084], [3.78, 3.885, 5.766], [10.82, 5.895, 2.247], [2.765, 3.274, 2.738], [1.184, 8.887, 6.971], [4.792, 10.696, 5.667], [1.965, 6.512, 6.67], [3.716, 8.846, 1.553], [3.024, 4.495, 8.375], [7.164, 3.744, 10.456], [4.562, 9.059, 10.219], [2.742, 9.531, 4.431], [7.157, 1.734, 8.375], [7.249, 9.904, 3.895], [0.536, 4.101, 1.427], [8.902, 3.847, 8.285], [10.977, 5.605, 11.511], [7.149, 0.848, 2.262], [6.515, 0.851, 5.055], [2.69, 7.846, 8.869], [9.417, 8.907, 8.633], [4.888, 11.029, 2.94], [1.345, 10.744, 3.038], [3.799, 8.392, 6.539], [4.016, 1.499, 4.594], [7.258, 9.061, 10.681], [7.406, 8.116, 5.453], [3.631, 1.325, 9.566], [6.603, 3.016, 5.938], [3.28, 7.03, 11.307], [4.583, 3.942, 10.624], [10.57, 3.906, 3.925], [10.434, 8.523, 0.221], [2.797, 11.51, 0.983], [8.507, 2.228, 4.754], [0.93, 4.112, 6.267], [2.366, 2.737, 0.186], [6.232, 4.369, 1.253], [11.07, 6.29, 4.967], [5.533, 10.808, 0.281]], "Si": [[9.011, 3.759, 4.373], [11.362, 5.328, 3.667], [4.901, 0.724, 5.654], [2.426, 7.928, 7.295], [5.908, 9.895, 10.436], [5.95, 3.592, 11.492], [10.246, 10.285, 8.807], [0.033, 9.555, 11.469], [2.57, 7.893, 0.892], [6.513, 4.71, 2.823], [3.235, 0.997, 8.065], [1.28, 0.02, 1.677], [1.669, 2.951, 1.602], [4.099, 9.325, 5.25], [3.898, 7.608, 9.922]]}}, "structure_relaxed_by_dft": {"cubic_cell_side_angstrom": 11.591, "positions_angstrom": {"Al": [[3.858, 3.141, 4.049], [6.57, 0.747, 0.691], [3.757, 2.313, 10.95], [5.501, 4.317, 6.198], [6.806, 7.232, 6.809], [4.529, 4.874, 9.119], [6.538, 11.428, 3.451], [5.145, 6.687, 4.268], [9.979, 6.981, 11.244]], "B": [[7.254, 2.087, 5.263], [1.792, 10.524, 4.294], [2.35, 6.24, 3.202], [11.335, 5.192, 1.155], [6.81, 8.9, 4.599]], "Ge": [[0.415, 5.796, 6.376], [4.144, 10.532, 1.504], [9.234, 5.225, 7.276], [7.622, 0.443, 9.461], [7.961, 8.122, 9.295], [2.452, 3.688, 6.989], [7.296, 3.407, 8.724], [1.094, 10.633, 6.995]], "O": [[1.239, 11.199, 5.343], [5.67, 6.068, 5.914], [8.61, 6.809, 10.256], [0.141, 10.91, 0.782], [3.52, 6.403, 3.841], [2.009, 6.912, 2.035], [8.024, 4.233, 3.19], [8.027, 6.362, 7.663], [5.403, 3.951, 3.771], [8.841, 4.741, 5.645], [11.416, 10.08, 9.944], [1.412, 5.371, 3.728], [10.822, 5.853, 7.663], [9.183, 11.461, 9.042], [4.917, 6.508, 9.382], [2.178, 2.021, 7.395], [5.3, 8.501, 4.448], [5.822, 4.232, 8.037], [6.624, 8.325, 8.176], [7.782, 0.899, 11.103], [4.619, 1.146, 7.191], [2.499, 11.141, 7.924], [5.381, 2.05, 0.241], [6.174, 11.029, 9.306], [11.065, 10.884, 7.517], [0.912, 1.56, 1.953], [1.444, 8.783, 0.155], [6.314, 6.267, 3.082], [3.781, 3.887, 5.772], [10.831, 5.906, 2.256], [2.754, 3.281, 2.76], [1.198, 8.897, 6.974], [4.799, 10.706, 5.68], [1.967, 6.515, 6.671], [3.722, 8.861, 1.55], [3.034, 4.501, 8.385], [7.178, 3.725, 10.455], [4.558, 9.065, 10.236], [2.751, 9.538, 4.45], [7.161, 1.724, 8.369], [7.24, 9.937, 3.918], [0.538, 4.114, 1.429], [8.911, 3.834, 8.287], [10.962, 5.612, 11.521], [7.135, 0.87, 2.266], [6.507, 0.866, 5.058], [2.697, 7.841, 8.876], [9.436, 8.898, 8.641], [4.885, 11.037, 2.949], [1.39, 10.769, 3.034], [3.811, 8.394, 6.55], [4.011, 1.5, 4.608], [7.26, 9.091, 10.679], [7.421, 8.102, 5.444], [3.633, 1.327, 9.584], [6.612, 3.03, 5.953], [3.284, 7.031, 11.319], [4.602, 3.947, 10.628], [10.586, 3.908, 3.925], [10.444, 8.523, 0.202], [2.801, 11.531, 0.969], [8.513, 2.23, 4.759], [0.92, 4.112, 6.287], [2.393, 2.775, 0.197], [6.255, 4.362, 1.251], [11.077, 6.302, 4.974], [5.532, 10.82, 0.282]], "Si": [[9.026, 3.758, 4.375], [11.373, 5.337, 3.676], [4.901, 0.727, 5.668], [2.435, 7.93, 7.301], [5.898, 9.913, 10.443], [5.967, 3.59, 11.496], [10.257, 10.285, 8.809], [0.036, 9.562, 11.474], [2.574, 7.9, 0.893], [6.514, 4.701, 2.826], [3.245, 0.997, 8.079], [1.284, 0.028, 1.672], [1.671, 2.968, 1.606], [4.112, 9.33, 5.262], [3.903, 7.611, 9.933]]}}, "notes_on_the_results": {"known_limit": "Over the 6 cells of amorphous Si₄₀Al₂₅Ge₂₂B₁₃ oxide, 2 of the 29 B atoms have only two neighbours. The learned potential's fast quench often leaves such atoms, so boron's coordination here, and the properties that depend on it, needn't be a real glass's."}, "run_times": ["melt and quench on the learned potential PET-MAD-S 1.6 (with VASP's single points, to correct its pressure), 6 runs (101 to 104 atoms): 4,538 to 8,718 s each on 4 vCPUs (AMD EPYC, Intel Xeon).", "r²SCAN+rVV10 relaxation in VASP, 6 runs (101 to 104 atoms): 668 to 5,391 s each on 16 vCPUs (AMD EPYC, Intel Xeon).", "r²SCAN response to a field in VASP, 4 runs (101 to 104 atoms): 979 to 2,448 s each on 16 vCPUs (AMD EPYC, Intel Xeon).", "r²SCAN response to a field in VASP (again, by damped steps, as the Born charges had missed their sum rule), 2 runs (101 to 104 atoms): 1,166 to 2,370 s each on 16 vCPUs (AMD EPYC, Intel Xeon).", "r²SCAN+rVV10 force constants in VASP, 4 runs (101 to 104 atoms): 956 to 1,632 s each on 16 vCPUs (AMD EPYC, Intel Xeon).", "r²SCAN+rVV10 elastic constants in VASP, 6 runs (101 to 104 atoms): 1,434 to 2,307 s each on 16 vCPUs (AMD EPYC, Intel Xeon).", "HSE06 levels in VASP, 4 runs (101 to 104 atoms): 176 to 245 s each on 16 vCPUs (AMD EPYC, Intel Xeon).", "r²SCAN optical spectrum in VASP, 4 runs (101 to 104 atoms): 424 to 931 s each on 16 vCPUs (AMD EPYC, Intel Xeon)."]}